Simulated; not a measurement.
{"formula": "MgCdSe2", "space_group": "I-42d", "property": "lattice thermal conductivity", "of": {"temperature_K": 600}, "method": {"name": "the phonons' Boltzmann equation with three-phonon, four-phonon and isotope scattering, and wave-like tunnelling between branches, on forces from r²SCAN+rVV10", "program": "The DFT code, phono3py 4.13 and FourPhonon 1.3, with our own scripts for the force constants", "known_error": "In our tests near 300 K, some in PBEsol, crystals that were too anharmonic for this method or had imaginary modes came out at 0.3 to 4 times the measured value."}, "notes": ["Mg and Cd are ordered here on sites with like surroundings, over which a real sample may mix them at random. The conductivity is the ordered model's. Scattering by disorder is left out, so the disordered alloy's may be several times lower, above all where it mixes unlike masses.", "Wavevectors q are in the reciprocal axes of the conventional cell.", "The remaining notes are on the crystal's structure and ground state.", "The gap in r²SCAN+rVV10 is typically 20 to 30% too narrow, by our tests."], "caution": "Some of these results are doubtful; see the notes after them.", "structure": {"cell": {"a": 6.006, "c": 12.043}, "sites": [["Mg", "4a", 0, 0, 0], ["Cd", "4b", 0, 0, 0.5], ["Se", "8d", 0.2376, 0.25, 0.125]], "relaxed_in": "r²SCAN+rVV10", "starting_structure": "a calculated one from the Alexandria database"}, "values": {"conductivity_W_per_m_K": null}, "ground_state": {"method": "r²SCAN+rVV10", "program": "dft", "energy_above_hull_meV_per_atom": 13, "magnetic_order": "none"}, "notes_on_the_results": {"notes": ["The conductivity isn't settled, since in displacements as large as thermal motion's at 600 K the cubic forces are 32.8% of the harmonic ones, and we trust force constants of the lattice at rest only up to 30%. Its phonons' widths are on average 3.3% of their frequencies. The fitted force constants give no imaginary phonon.", "The solution itself came to 2.25 W/(m K), as a mean over directions. That and the figures below may be far off, and count as no values. In our tests, crystals that were too anharmonic mostly came out at 0.4 to 0.9 times their measured conductivities, but CuI at 4 times. The force constants were fitted to the forces in 140 randomly displaced supercells, with Born charges found by perturbation theory with r²SCAN.", "By direction, the solution came to 2.25 W/(m K) in the plane of a and b, and 2.26 along c.", "The heat capacity is 1.50 MJ/(m³ K). In displacements as large as classical thermal motion's, the cubic forces are 33% of the harmonic ones. The strongest bonds set that figure, which says little of a loosely held atom. Over all the modes, most of which carry little heat, the phonons' widths are on average 3.3% of their frequencies, and would be 1.5% without four-phonon scattering. Four-phonon collisions make 30% of the scattering of those that carry the heat.", "Half of the heat is carried by phonons below 28 cm⁻¹, and nine tenths below 81, in a spectrum that reaches 316 and whose widest gap runs from 194 to 275. Half is carried by free paths of over 55 nm, in modes that hold 0.61% of the heat capacity. Half is carried by phonons that are faster than 1.9 km/s, and half by those that live longer than 27 ps. These medians follow whichever modes still carry the heat, so more scattering can raise them.", "By frequency, in steps of 20 cm⁻¹ from zero, the shares of the heat are 31, 44, 10, 6, 3 and 3%, with 4% above 120. By branch, counted from the lowest at each wavevector, the first 6 carry 29, 30, 21, 2, 3 and 3%, and the other 18 together 13%.", "These are the 8 modes with the largest shares of the heat on this mesh of 1,210 wavevectors, each with its number of equivalent wavevectors, its frequency, speed and lifetime, and their joint share: branch 3 at q = (1/11, 0, 0), ×4, 19 cm⁻¹, 3.7 km/s, 77 ps, 5.6%; branch 1 at q = (1/11, 0, 0), ×4, 10 cm⁻¹, 1.9 km/s, 230 ps, 4.6%; branch 2 at q = (1/11, 0, 0), ×4, 11 cm⁻¹, 2.1 km/s, 200 ps, 4.6%; branch 3 at q = (1/11, 0, 1/5), ×8, 30 cm⁻¹, 3.7 km/s, 28 ps, 3.7%; branch 3 at q = (0, 0, 1/5), ×2, 21 cm⁻¹, 3.7 km/s, 76 ps, 3.0%; branch 3 at q = (1/11, 1/11, 0), ×4, 28 cm⁻¹, 3.9 km/s, 40 ps, 2.8%; branch 2 at q = (1/11, 0, 1/5), ×8, 18 cm⁻¹, 2.3 km/s, 53 ps, 2.7%; branch 2 at q = (0, 0, 1/5), ×2, 12 cm⁻¹, 2.1 km/s, 150 ps, 2.0%. The modes nearest Γ also stand for the longer waves that the mesh misses, so their shares, and those of the lowest frequencies, depend on the mesh. The four-phonon rates are sampled at random, so the lifetime and share of a mode that is scattered mostly that way can be far off.", "It would be 50% higher without four-phonon scattering, 1% higher with one isotope of each element, and 1% lower by relaxation times, which treat every collision as resisting the flow. Tunnelling between modes gives 6% of it, or 0.13 W/(m K), which is left out of the shares of the heat above. Our own correction for the longest sound waves, which phono3py's mesh samples poorly, gives 14% of the conductivity. In grains of 100 nm, whose walls scatter every phonon, it is 1.40 W/(m K), or 62% as much. That includes 0.14 W/(m K) of tunnelling, which was calculated again with the walls' scattering added to the modes' widths. Of the heat in those grains, tunnelling aside, half is carried below 36 cm⁻¹ and nine tenths below 105, and the lowest three branches carry 66%. Tunnelling isn't calculated again for the mean values without four-phonon scattering and with one isotope of each element, but is held at 0.13 W/(m K).", "By the fitted force constants, the lowest optical mode at Γ is 51 cm⁻¹, moving the atoms mostly perpendicular to c, with 63% of its kinetic energy on Cd and 34% on Se; and the lowest mode of the waves that double the cell, at q = (1/2, 1/2, 0), is 36 cm⁻¹, with 60% of its kinetic energy on Cd and 38% on Se. Under 40 cm⁻¹ the fit can be off by tens of cm⁻¹, and can hide a weak instability. A mode can be low because its atoms are heavy, so these shares needn't show which atom is held most loosely.", "A separate calculation of its harmonic spectrum, by frozen waves, found no imaginary mode at its own wavevectors."]}, "run_times": {"this_property": ["Drawing of randomly displaced supercells: 1 s on 4 vCPUs (AMD EPYC).", "r²SCAN+rVV10 single point, 140 runs: from 8 s (24 atoms, 12 k-points) to 76 s (40 atoms, 16 k-points) on 16 vCPUs (Intel Xeon), summing to 43 min.", "r²SCAN+rVV10 single point, 4 runs (24 atoms, 9 k-points): 15 to 32 s each on 4 vCPUs (Intel Xeon), summing to 1.8 min.", "r²SCAN DFPT permittivity and Born charges with their ground state (8 atoms, 75 k-points, further k-points of its own for the field's response): 73 s on 4 vCPUs (Intel Xeon).", "phono3py and FourPhonon, phonon Boltzmann transport with three-phonon scattering and randomly sampled four-phonon processes, after a fit of force constants to given forces (8 atoms, 1,210 three-phonon q-points): 2.5 min on 16 vCPUs (Intel Xeon).", "Together these used 12 vCPU-hours."]}}